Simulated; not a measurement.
{"formula": "Zr3Cu2Au", "space_group": "P4mm", "property": "relaxed structure and formation energy", "method": {"name": "r²SCAN", "program": "our DFT code", "known_error": "On alloys and other crystals with few anions or none in our tests, it missed measured formation enthalpies by 0.05 eV per atom and volumes by 1.5% on average. Its competing phases and elements may have used any of our builds. Put on one zero, their energies agreed within 0.13 meV per atom in nine of ten, but about one magnetic run in fifty ended in another state."}, "notes": ["A learned potential took the relaxation's first steps, and DFT finished it. No distortion of lower symmetry was looked for, except any that an order of spins or orbitals brings, so the crystal may be unstable against one.", "The values with spin–orbit coupling rest on a further run, with no atom moved and the spins started along c. All the others leave it out. In our tests on six compounds, our DFT code and VASP differed by 0.01 eV per atom on average in the coupling's effect on the formation energy.", "The hull is built from a list of measured and predicted phases of these elements, in the same method. Most of those were relaxed by a learned potential and then loosely by DFT, which in a few left the potential's cell as it was.", "In our tests the cohesive energies of 22 transition metals missed by 0.4 eV per atom on average, and a compound carries its elements' errors in proportion.", "The states at the Fermi level are averaged over about 0.1 eV.", "A label such as Zr1 counts that element's sites, in the structure's order.", "The formation energy is relative to ω-Zr (lower in r²SCAN than its usual form), fcc Cu and fcc Au.", "Our list of phases has no other structure of this formula, so none was compared.", "r²SCAN can give a metal moments that are too large, or that the real one lacks, and can choose the wrong order."], "caution": "Some of these results are doubtful; see the notes after them.", "values": {"formation_energy_eV_per_atom": -0.248, "energy_above_hull_meV_per_atom": 71, "cohesive_energy_eV_per_atom": 4.96, "band_gap_eV": 0.0, "states_at_fermi_level_per_eV_per_atom": 0.61, "unenhanced_sommerfeld_coefficient_mJ_per_K2_per_mol_of_atoms": 1.44, "density_g_per_cm3": 9.05, "volume_Å3_per_atom": 18.28, "magnetic_order": "antiferromagnetic", "kind_of_order_is_decided_in_this_method": false, "net_moment_μB_per_formula_unit": 0.0, "formation_energy_with_spin_orbit_eV_per_atom": -0.258, "band_gap_with_spin_orbit_eV": 0.0, "states_at_fermi_level_with_spin_orbit_per_eV_per_atom": 0.61, "dimensions_of_bonding": 3, "is_polar": true, "nearest_neighbours_Å": {"Cu–Au": 2.74, "Zr–Cu": 2.82, "Zr–Au": 2.86}, "neighbours": {"Zr1": "4 Au at 2.86 Å, 5 Cu (4 at 2.88 and 1 at 2.99 Å) and 5 Zr (1 at 3.24 and 4 at 3.35 Å)", "Zr2": "4 Cu at 2.86 Å and 9 Zr (4 at 3.12, 1 at 3.24 and 4 at 3.35 Å)", "Zr3": "4 Cu at 2.82 Å, 1 Au at 2.91 Å and 8 Zr (4 at 3.12 and 4 at 3.35 Å)", "Cu1": "4 Au at 2.74 Å and 5 Zr (4 at 2.82 and 1 at 2.99 Å)", "Cu2": "8 Zr (4 at 2.86 and 4 at 2.88 Å), 1 Au at 3.25 Å and 4 Cu at 3.35 Å", "Au": "5 Cu (4 at 2.74 and 1 at 3.25 Å) and 5 Zr (4 at 2.86 and 1 at 2.91 Å)"}, "shortest_distances_of_other_pairs_Å": {"Au–Au": 3.35}, "lowest_mixture_of_other_formulas": [{"formula": "Zr7Cu10", "space_group": "Cmce", "share_of_atoms": 0.567, "formation_energy_eV_per_atom": -0.183, "structure_is_from": "the Materials Project"}, {"formula": "Zr2Au", "space_group": "I4/mmm", "share_of_atoms": 0.3, "formation_energy_eV_per_atom": -0.452, "structure_is_from": "the Materials Project"}, {"formula": "ZrAu", "space_group": "P4/nmm", "share_of_atoms": 0.133, "formation_energy_eV_per_atom": -0.599, "structure_is_by_analogy": true}], "energy_above_that_mixture_meV_per_atom": 71}, "structure": {"cell": {"a": 3.349, "c": 9.777}, "sites": [["Zr", "1a", 0, 0, 0], ["Zr", "1a", 0, 0, 0.3312], ["Zr", "1b", 0.5, 0.5, 0.5383], ["Cu", "1a", 0, 0, 0.6945], ["Cu", "1b", 0.5, 0.5, 0.1678], ["Au", "1b", 0.5, 0.5, 0.8356]], "relaxed_in": "r²SCAN", "before_relaxation": {"source": "a calculated one from the Open Quantum Materials Database", "space_group": "P4mm", "cell": {"a": 3.337, "c": 9.925}, "sites": [["Zr", "1a", 0, 0, 0], ["Zr", "1a", 0, 0, 0.3294], ["Zr", "1b", 0.5, 0.5, 0.5339], ["Cu", "1a", 0, 0, 0.6903], ["Cu", "1b", 0.5, 0.5, 0.1701], ["Au", "1b", 0.5, 0.5, 0.8316]]}}, "notes_on_the_results": {"notes": ["The magnetic order is undecided, since the lowest states are too close to rank with confidence."]}, "run_times": {"relaxation_and_ground_state": ["The learned potential PET-MAD, first guess at the structure, which DFT may not use (6 atoms): 14 s on 4 vCPUs (AMD EPYC).", "Our DFT code, r²SCAN single point, 10 runs: from 8 s (6 atoms, 392 k-points, light settings) to 49 s (12 atoms, 200 k-points, spin-polarised, light settings) on 4 vCPUs (AMD EPYC), summing to 4.6 min.", "Our DFT code, r²SCAN single point, 3 runs (12 atoms, spin-polarised): from 16 s (484 k-points) to 19 s (200 k-points, light settings) on 16 vCPUs (AMD EPYC), summing to 53 s.", "Our DFT code, r²SCAN relaxation (6 atoms, 384 k-points, spin-polarised, 5 steps): 15 s on 16 vCPUs (AMD EPYC).", "Our DFT code, r²SCAN single point with band energies (12 atoms, 484 k-points, bands at 126 k-points, spin-polarised): 1.8 min on 16 vCPUs (Intel Xeon).", "Our DFT code, r²SCAN single point with density of states (12 atoms, 98 k-points, 784-point k-mesh for the density of states, spin-polarised): 20 s on 16 vCPUs (AMD EPYC).", "Our DFT code, r²SCAN+SOC single point with density of states (12 atoms, 98 k-points, 784-point k-mesh for the density of states): 42 s on 16 vCPUs (AMD EPYC).", "Together these used 83 vCPU-minutes."]}}